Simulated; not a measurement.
{"series": "The ions of M(C2H4), in the gas", "what_changes": "the central atom, M", "about": "These values are gathered from the members' own records, and the series may have further members that aren't given here. A pair of members is compared in the methods that have both. The methods disagree on it if two put it in opposite orders, each by more than any stated margin, and it's otherwise too close to tell if one is within that margin. Signs are counted likewise. A percentage is null where the mean size is within the margin. Agreement between methods doesn't show that they're right.", "quantities": [{"quantity": "the vertical ionisation energy, in eV", "methods_and_checks": ["Single points in PySCF, in a triple-zeta basis with diffuse functions (quadruple zeta for CCSD(T)), on ωB97X-D3(BJ) structures, with a shared spin–orbit shift and, unless the value is vertical, zero-point energy. A member may never have been made. The check that follows covers only the members that are marked as within it. On 24 measured vertical ionisation energies of transition metals' compounds (d⁰ and d¹⁰ halides and oxides, metallocenes and two carbonyls), ωB97M-V is off by a mean of 0.22 eV (2.3%), which passes the limit of 5% that was set beforehand, as do its trends."], "members": [{"member": "Mo(C2H4)", "ωB97M-V": 6.78, "PBE0-D3(BJ)": 7.04, "r²SCAN-D4": 7.23, "B2GP-PLYP-D3(BJ)": 6.92, "CCSD(T)": 7.02}, {"member": "Ru(C2H4)", "ωB97M-V": 6.94, "PBE0-D3(BJ)": 6.9, "r²SCAN-D4": 6.97, "B2GP-PLYP-D3(BJ)": 6.96, "CCSD(T)": 6.9}, {"member": "Co(C2H4)", "note": "The methods disagree on the spin of Co(C2H4): the quartet is lower in PBE0-D3(BJ) and B2GP-PLYP-D3(BJ), by up to 0.09 eV. The relaxed Co(C2H4) is taken as the doublet in every method. The double hybrid lies 0.63 eV outside the other functionals' range for this value. Either side may be wrong, as where one determinant describes a species badly. Its own record has more doubts.", "ωB97M-V": 6.04, "PBE0-D3(BJ)": 6.07, "r²SCAN-D4": 6.32, "B2GP-PLYP-D3(BJ)": 5.41, "CCSD(T)": 6.16}, {"member": "Rh(C2H4)", "ωB97M-V": 7.21, "PBE0-D3(BJ)": 7.19, "r²SCAN-D4": 7.21, "B2GP-PLYP-D3(BJ)": 7.32, "CCSD(T)": 7.29}, {"member": "Ir(C2H4)", "ωB97M-V": 7.49, "PBE0-D3(BJ)": 7.48, "r²SCAN-D4": 7.55, "B2GP-PLYP-D3(BJ)": 7.67, "CCSD(T)": 7.66}, {"member": "Ni(C2H4)", "note": "ωB97M-V is 0.40 eV from CCSD(T) for this value, so the main value is unsure. CCSD(T) is unsure, since its triples move it by 0.61 eV for this value.", "ωB97M-V": 6.67, "PBE0-D3(BJ)": 6.64, "r²SCAN-D4": 7.04, "B2GP-PLYP-D3(BJ)": 7.58, "CCSD(T)": 7.07}, {"member": "Cu(C2H4)", "ωB97M-V": 6.2, "PBE0-D3(BJ)": 6.38, "r²SCAN-D4": 6.68, "B2GP-PLYP-D3(BJ)": 6.28, "CCSD(T)": 6.29}, {"member": "Ag(C2H4)", "ωB97M-V": 6.17, "PBE0-D3(BJ)": 6.42, "r²SCAN-D4": 6.59, "B2GP-PLYP-D3(BJ)": 6.4, "CCSD(T)": 6.47}, {"member": "Au(C2H4)", "ωB97M-V": 6.88, "PBE0-D3(BJ)": 7.07, "r²SCAN-D4": 7.33, "B2GP-PLYP-D3(BJ)": 7.07, "CCSD(T)": 7.13}], "agreement": {"margin": 0.05, "all methods": {"on_each_member's_sign": {"agree": 9, "disagree": 0}, "on_each_pair's_order": {"agree": 26, "disagree": 8, "too_close_to_tell": 2}}, "PBE0-D3(BJ) against ωB97M-V": {"on_each_member's_sign": {"agree": 9, "disagree": 0}, "on_each_pair's_order": {"agree": 32, "disagree": 2, "too_close_to_tell": 2}, "mean_difference": 0.09, "mean_absolute_difference_as_percent_of_the_mean_size": 1.7, "mean_absolute_difference_in_changes_between_members_as_percent_of_their_mean_size": 25.0}, "r²SCAN-D4 against ωB97M-V": {"on_each_member's_sign": {"agree": 9, "disagree": 0}, "on_each_pair's_order": {"agree": 30, "disagree": 4, "too_close_to_tell": 2}, "mean_difference": 0.282, "mean_absolute_difference_as_percent_of_the_mean_size": 4.2, "mean_absolute_difference_in_changes_between_members_as_percent_of_their_mean_size": 38.6}, "B2GP-PLYP-D3(BJ) against ωB97M-V": {"on_each_member's_sign": {"agree": 9, "disagree": 0}, "on_each_pair's_order": {"agree": 29, "disagree": 5, "too_close_to_tell": 2}, "mean_difference": 0.137, "mean_absolute_difference_as_percent_of_the_mean_size": 4.1, "mean_absolute_difference_in_changes_between_members_as_percent_of_their_mean_size": 66.7}, "CCSD(T) against ωB97M-V": {"on_each_member's_sign": {"agree": 9, "disagree": 0}, "on_each_pair's_order": {"agree": 31, "disagree": 3, "too_close_to_tell": 2}, "mean_difference": 0.179, "mean_absolute_difference_as_percent_of_the_mean_size": 2.8, "mean_absolute_difference_in_changes_between_members_as_percent_of_their_mean_size": 27.0}}}, {"quantity": "the adiabatic ionisation energy, in eV", "methods_and_checks": ["Single points in PySCF, in a triple-zeta basis with diffuse functions (quadruple zeta for CCSD(T)), on ωB97X-D3(BJ) structures, with a shared spin–orbit shift and, unless the value is vertical, zero-point energy. A member may never have been made. Each ion has the lowest form that any start reached. Other isomers weren't searched for, and may lie lower. The check that follows covers only the members that are marked as within it. On 23 measured adiabatic ionisation energies of transition metals' compounds (small oxides, carbonyls, Cp compounds and three monofluorides), ωB97M-V is off by a mean of 0.22 eV (2.9%), which passes the limit of 5% that was set beforehand, as do its trends."], "members": [{"member": "Mo(C2H4)", "ωB97M-V": 6.26, "PBE0-D3(BJ)": 6.53, "r²SCAN-D4": 6.68, "B2GP-PLYP-D3(BJ)": 6.4, "CCSD(T)": 6.43}, {"member": "Ru(C2H4)", "ωB97M-V": 6.72, "PBE0-D3(BJ)": 6.79, "r²SCAN-D4": 6.91, "B2GP-PLYP-D3(BJ)": 6.82, "CCSD(T)": 6.81}, {"member": "Co(C2H4)", "note": "The methods disagree on the spin of Co(C2H4): the quartet is lower in PBE0-D3(BJ) and B2GP-PLYP-D3(BJ), by up to 0.09 eV. The relaxed Co(C2H4) is taken as the doublet in every method. In ωB97M-V, Co(C2H4) is a mixture of spins (⟨S²⟩ is 1.50, against 0.75 for a pure doublet), and no energy is corrected for that.", "ωB97M-V": 5.99, "PBE0-D3(BJ)": 6.09, "r²SCAN-D4": 6.41, "B2GP-PLYP-D3(BJ)": 5.4, "CCSD(T)": 6.21}, {"member": "Rh(C2H4)", "ωB97M-V": 7.02, "PBE0-D3(BJ)": 7.1, "r²SCAN-D4": 7.17, "B2GP-PLYP-D3(BJ)": 7.2, "CCSD(T)": 7.19}, {"member": "Ir(C2H4)", "ωB97M-V": 7.45, "PBE0-D3(BJ)": 7.48, "r²SCAN-D4": 7.56, "B2GP-PLYP-D3(BJ)": 7.65, "CCSD(T)": 7.65}, {"member": "Ni(C2H4)", "note": "ωB97M-V is 0.55 eV from CCSD(T) for this value, so the main value is unsure. CCSD(T) is unsure, since its triples move it by 0.73 eV for this value.", "ωB97M-V": 6.42, "PBE0-D3(BJ)": 6.49, "r²SCAN-D4": 7.04, "B2GP-PLYP-D3(BJ)": 7.41, "CCSD(T)": 6.97}, {"member": "Cu(C2H4)", "ωB97M-V": 5.81, "PBE0-D3(BJ)": 5.94, "r²SCAN-D4": 6.08, "B2GP-PLYP-D3(BJ)": 5.87, "CCSD(T)": 5.85}, {"member": "Ag(C2H4)", "ωB97M-V": 5.86, "PBE0-D3(BJ)": 6.08, "r²SCAN-D4": 6.16, "B2GP-PLYP-D3(BJ)": 6.05, "CCSD(T)": 6.07}, {"member": "Au(C2H4)", "ωB97M-V": 6.65, "PBE0-D3(BJ)": 6.75, "r²SCAN-D4": 6.92, "B2GP-PLYP-D3(BJ)": 6.77, "CCSD(T)": 6.82}], "agreement": {"margin": 0.05, "all methods": {"on_each_member's_sign": {"agree": 9, "disagree": 0}, "on_each_pair's_order": {"agree": 28, "disagree": 5, "too_close_to_tell": 3}}, "PBE0-D3(BJ) against ωB97M-V": {"on_each_member's_sign": {"agree": 9, "disagree": 0}, "on_each_pair's_order": {"agree": 32, "disagree": 0, "too_close_to_tell": 4}, "mean_difference": 0.119, "mean_absolute_difference_as_percent_of_the_mean_size": 1.8, "mean_absolute_difference_in_changes_between_members_as_percent_of_their_mean_size": 13.0}, "r²SCAN-D4 against ωB97M-V": {"on_each_member's_sign": {"agree": 9, "disagree": 0}, "on_each_pair's_order": {"agree": 32, "disagree": 2, "too_close_to_tell": 2}, "mean_difference": 0.306, "mean_absolute_difference_as_percent_of_the_mean_size": 4.7, "mean_absolute_difference_in_changes_between_members_as_percent_of_their_mean_size": 28.1}, "B2GP-PLYP-D3(BJ) against ωB97M-V": {"on_each_member's_sign": {"agree": 9, "disagree": 0}, "on_each_pair's_order": {"agree": 29, "disagree": 5, "too_close_to_tell": 2}, "mean_difference": 0.154, "mean_absolute_difference_as_percent_of_the_mean_size": 4.4, "mean_absolute_difference_in_changes_between_members_as_percent_of_their_mean_size": 58.7}, "CCSD(T) against ωB97M-V": {"on_each_member's_sign": {"agree": 9, "disagree": 0}, "on_each_pair's_order": {"agree": 32, "disagree": 2, "too_close_to_tell": 2}, "mean_difference": 0.202, "mean_absolute_difference_as_percent_of_the_mean_size": 3.1, "mean_absolute_difference_in_changes_between_members_as_percent_of_their_mean_size": 21.4}}}, {"quantity": "the adiabatic electron affinity, in eV", "methods_and_checks": ["Single points in PySCF, in a triple-zeta basis with diffuse functions (quadruple zeta for CCSD(T)), on ωB97X-D3(BJ) structures, with a shared spin–orbit shift and, unless the value is vertical, zero-point energy. A member may never have been made. Each ion has the lowest form that any start reached. Other isomers weren't searched for, and may lie lower. The check that follows covers only the members that are marked as within it. On 36 measured adiabatic electron affinities of transition metals' compounds (mostly oxides and carbonyls, with only two halides), ωB97M-V is off by a mean of 0.20 eV (9.8%), which passes the limit of 12% that was set beforehand, as do its trends."], "members": [{"member": "Mo(C2H4)", "note": "The methods disagree on the spin of Mo(C2H4)⁻: the sextet is lower in PBE0-D3(BJ) and r²SCAN-D4, by up to 0.07 eV. The relaxed Mo(C2H4)⁻ is taken as the quartet in every method. In ωB97M-V, Mo(C2H4)⁻ is a mixture of spins (⟨S²⟩ is 4.38, against 3.75 for a pure quartet), and no energy is corrected for that.", "ωB97M-V": 0.55, "PBE0-D3(BJ)": 0.41, "r²SCAN-D4": 0.41, "B2GP-PLYP-D3(BJ)": 0.45, "CCSD(T)": 0.62}, {"member": "Ru(C2H4)", "note": "In ωB97M-V, Ru(C2H4)⁻ is a mixture of spins (⟨S²⟩ is 1.46, against 0.75 for a pure doublet), and no energy is corrected for that.", "ωB97M-V": 0.38, "PBE0-D3(BJ)": 0.44, "r²SCAN-D4": 0.57, "B2GP-PLYP-D3(BJ)": 0.36, "CCSD(T)": 0.57}, {"member": "Co(C2H4)", "note": "The methods disagree on the spin of Co(C2H4): the quartet is lower in PBE0-D3(BJ) and B2GP-PLYP-D3(BJ), by up to 0.09 eV. The relaxed Co(C2H4) is taken as the doublet in every method. The methods disagree on the spin of Co(C2H4)⁻: the singlet is lower in B2GP-PLYP-D3(BJ), by up to 0.16 eV. The relaxed Co(C2H4)⁻ is taken as the triplet in every method. Its own record has more doubts.", "ωB97M-V": 0.38, "PBE0-D3(BJ)": 0.45, "r²SCAN-D4": 0.51, "B2GP-PLYP-D3(BJ)": 0.43, "CCSD(T)": 0.56}, {"member": "Rh(C2H4)", "note": "In ωB97M-V, Rh(C2H4)⁻ is a mixture of spins (⟨S²⟩ is 0.53, against 0.00 for a pure singlet), and no energy is corrected for that.", "ωB97M-V": 0.3, "PBE0-D3(BJ)": 0.46, "r²SCAN-D4": 0.66, "B2GP-PLYP-D3(BJ)": 0.29, "CCSD(T)": 0.55}, {"member": "Ir(C2H4)", "note": "ωB97M-V is 0.40 eV from CCSD(T) for this value, so the main value is unsure. The triplet of Ir(C2H4)⁻ lies too close to its singlet to be sure of its spin. Its own record has more doubts.", "ωB97M-V": 0.48, "PBE0-D3(BJ)": 0.64, "r²SCAN-D4": 0.76, "B2GP-PLYP-D3(BJ)": 0.45, "CCSD(T)": 0.88}, {"member": "Ni(C2H4)", "note": "Ni(C2H4)⁻ holds its electron so weakly that more diffuse functions might bind it markedly more.", "ωB97M-V": 0.13, "PBE0-D3(BJ)": 0.31, "r²SCAN-D4": 0.42, "B2GP-PLYP-D3(BJ)": -0.01, "CCSD(T)": 0.31}, {"member": "Cu(C2H4)", "note": "Cu(C2H4)⁻ has 2 stretched or broken Cu–C bonds (4.22, 4.99 Å). Without the long bonds, its pieces are Cu (Hirshfeld charge -0.89) and C2H4 (Hirshfeld charge -0.11). So this value isn't comparable with an intact ion's.", "ωB97M-V": 0.98, "PBE0-D3(BJ)": 0.97, "r²SCAN-D4": 0.91, "B2GP-PLYP-D3(BJ)": 0.95, "CCSD(T)": 1.09}, {"member": "Ag(C2H4)", "note": "Ag(C2H4)⁻ has 2 stretched or broken Ag–C bonds (4.12, 4.13 Å). Without the long bonds, its pieces are Ag (Hirshfeld charge -0.87) and C2H4 (Hirshfeld charge -0.13). So this value isn't comparable with an intact ion's.", "ωB97M-V": 1.11, "PBE0-D3(BJ)": 1.15, "r²SCAN-D4": 1.17, "B2GP-PLYP-D3(BJ)": 1.16, "CCSD(T)": 1.32}, {"member": "Au(C2H4)", "note": "Au(C2H4)⁻ has 2 stretched or broken Au–C bonds (3.87 Å). Without the long bonds, its pieces are Au (Hirshfeld charge -0.85) and C2H4 (Hirshfeld charge -0.15). So this value isn't comparable with an intact ion's. ωB97M-V is 0.36 eV from CCSD(T) for this value, so the main value is unsure.", "ωB97M-V": 1.6, "PBE0-D3(BJ)": 1.69, "r²SCAN-D4": 1.67, "B2GP-PLYP-D3(BJ)": 1.8, "CCSD(T)": 1.96}], "agreement": {"margin": 0.05, "all methods": {"on_each_member's_sign": {"agree": 8, "disagree": 0, "too_close_to_tell": 1}, "on_each_pair's_order": {"agree": 27, "disagree": 7, "too_close_to_tell": 2}}, "PBE0-D3(BJ) against ωB97M-V": {"on_each_member's_sign": {"agree": 9, "disagree": 0}, "on_each_pair's_order": {"agree": 29, "disagree": 1, "too_close_to_tell": 6}, "mean_difference": 0.0678, "mean_absolute_difference_as_percent_of_the_mean_size": 15.4, "mean_absolute_difference_in_changes_between_members_as_percent_of_their_mean_size": 21.3}, "r²SCAN-D4 against ωB97M-V": {"on_each_member's_sign": {"agree": 9, "disagree": 0}, "on_each_pair's_order": {"agree": 28, "disagree": 6, "too_close_to_tell": 2}, "mean_difference": 0.13, "mean_absolute_difference_as_percent_of_the_mean_size": 26.9, "mean_absolute_difference_in_changes_between_members_as_percent_of_their_mean_size": 37.6}, "B2GP-PLYP-D3(BJ) against ωB97M-V": {"on_each_member's_sign": {"agree": 8, "disagree": 0, "too_close_to_tell": 1}, "on_each_pair's_order": {"agree": 32, "disagree": 0, "too_close_to_tell": 4}, "mean_difference": -0.00333, "mean_absolute_difference_as_percent_of_the_mean_size": 10.7, "mean_absolute_difference_in_changes_between_members_as_percent_of_their_mean_size": 20.6}, "CCSD(T) against ωB97M-V": {"on_each_member's_sign": {"agree": 9, "disagree": 0}, "on_each_pair's_order": {"agree": 31, "disagree": 1, "too_close_to_tell": 4}, "mean_difference": 0.217, "mean_absolute_difference_as_percent_of_the_mean_size": 33.0, "mean_absolute_difference_in_changes_between_members_as_percent_of_their_mean_size": 23.1}}}, {"quantity": "the peak of the total cross section for ionisation by electrons, in Å²", "methods_and_checks": ["The binary-encounter-Bethe (BEB) model, on PySCF's Hartree–Fock orbitals with its threshold moved to DFT's ionisation energy, or on G₀W₀'s levels from ωB97X-D3(BJ). Both have core potentials beyond Ne. On 1 measured peak cross section of a transition metal's compound, BEB on Hartree–Fock's levels is off by 0.30 Å² (2.0%), but that is too few to judge."], "members": [{"member": "Mo(C2H4)", "BEB on Hartree–Fock's levels": 12.3, "BEB on G₀W₀'s levels": 14.4}, {"member": "Ru(C2H4)", "BEB on Hartree–Fock's levels": 12.7, "BEB on G₀W₀'s levels": 15.1}, {"member": "Co(C2H4)", "note": "Hartree–Fock's electronic state is only partly like DFT's, so the sum on its levels is rougher than usual. The methods disagree on the spin of Co(C2H4): the quartet is lower in PBE0-D3(BJ) and B2GP-PLYP-D3(BJ), by up to 0.09 eV. The relaxed Co(C2H4) is taken as the doublet in every method. Its own record has more doubts.", "BEB on Hartree–Fock's levels": 8.97, "BEB on G₀W₀'s levels": 10.7}, {"member": "Rh(C2H4)", "BEB on Hartree–Fock's levels": 12.5, "BEB on G₀W₀'s levels": 15.0}, {"member": "Ir(C2H4)", "BEB on Hartree–Fock's levels": 12.0, "BEB on G₀W₀'s levels": 14.8}, {"member": "Ni(C2H4)", "BEB on Hartree–Fock's levels": 9.56, "BEB on G₀W₀'s levels": 11.7}, {"member": "Cu(C2H4)", "BEB on Hartree–Fock's levels": 8.5, "BEB on G₀W₀'s levels": 10.6}, {"member": "Ag(C2H4)", "BEB on Hartree–Fock's levels": 10.6, "BEB on G₀W₀'s levels": 12.1}, {"member": "Au(C2H4)", "BEB on Hartree–Fock's levels": 11.4, "BEB on G₀W₀'s levels": 13.3}], "agreement": {"BEB on G₀W₀'s levels against BEB on Hartree–Fock's levels": {"on_each_member's_sign": {"agree": 9, "disagree": 0}, "on_each_pair's_order": {"agree": 35, "disagree": 1}, "mean_difference": 2.13, "mean_absolute_difference_as_percent_of_the_mean_size": 19.5, "mean_absolute_difference_in_changes_between_members_as_percent_of_their_mean_size": 24.9}}}, {"quantity": "the mean static electronic polarisability, in Å³", "methods_and_checks": ["ωB97M-V without its VV10 term, in PySCF, with all electrons in x2c-TZVPPall and diffuse functions. The polarisability is the electronic part alone, from the dipole in small static fields. The check that follows covers only the members that are marked as within it. On 16 measured polarisabilities (of hydrides, halides, three metallocenes and OsO4), ωB97M-V is off by a mean of 0.31 Å³ (3.6%), which passes the limit of 6% that was set beforehand, as do its trends."], "members": [{"member": "Mo(C2H4)", "ωB97M-V": 12.8}, {"member": "Ru(C2H4)", "ωB97M-V": 9.86}, {"member": "Co(C2H4)", "note": "It has no value, since the dipole didn't change linearly with the field. The methods disagree on the spin of Co(C2H4): the quartet is lower in PBE0-D3(BJ) and B2GP-PLYP-D3(BJ), by up to 0.09 eV. The relaxed Co(C2H4) is taken as the doublet in every method. In ωB97M-V, Co(C2H4) is a mixture of spins (⟨S²⟩ is 1.50, against 0.75 for a pure doublet), and no energy is corrected for that."}, {"member": "Rh(C2H4)", "ωB97M-V": 8.65}, {"member": "Ir(C2H4)", "ωB97M-V": 10.1}, {"member": "Ni(C2H4)", "ωB97M-V": 8.53}, {"member": "Cu(C2H4)", "ωB97M-V": 11.9}, {"member": "Ag(C2H4)", "ωB97M-V": 13.7}, {"member": "Au(C2H4)", "ωB97M-V": 10.4}]}]}